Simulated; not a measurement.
{"formula": "Tl2SrO2", "space_group": "R-3m", "property": "effective masses", "method": {"name": "r²SCAN+rVV10 without spin–orbit coupling or phonons, as the bare bands' conductivity masses, averaged over each edge's carriers at 300 K", "program": "The DFT code and BoltzTraP2 26.3.1", "known_error": "In our tests against HSE06 with spin–orbit coupling, r²SCAN's mean masses were 8% off for the electrons of 12 semiconductors and 13% off for the holes of nine, which were mostly too light."}, "notes": ["A carrier's mass is the harmonic mean over directions.", "The distance to the next band is the least at one k-point, among the states within 0.1 eV of the edge.", "Spin–orbit coupling on its heavy atoms can change the masses markedly.", "Coordinates of k are in the reciprocal axes of the conventional cell.", "The remaining notes are on the crystal's structure and ground state.", "The gap in r²SCAN+rVV10 is typically 20 to 30% too narrow, by our tests."], "structure": {"cell": {"a": 3.597, "c": 27.438}, "sites": [["Tl", "6c", 0, 0, 0.2261], ["Sr", "3a", 0, 0, 0], ["O", "6c", 0, 0, 0.3851]], "relaxed_in": "r²SCAN+rVV10", "starting_structure": "a calculated one from the Alexandria database"}, "values": {"electron_mass_mₑ": 0.28, "electron_masses_by_direction_mₑ": {"in the ab plane": 0.34, "along c": 0.2}, "electron_density_of_states_mass_mₑ": 0.28, "effective_density_of_conduction_states_at_300_K_per_cm3": 3.7e+18, "conduction_bottom_at": "Γ", "distance_to_the_next_conduction_band_eV": 3.62, "hole_mass_mₑ": 0.86, "hole_masses_by_direction_mₑ": {"in the ab plane": 1.1, "along c": 0.61}, "hole_density_of_states_mass_mₑ": 4.8, "effective_density_of_valence_states_at_300_K_per_cm3": 2.6e+20, "valence_top_at": "near k = (0.42, 0, 1.04)", "distance_to_the_next_valence_band_eV": 0.89}, "ground_state": {"method": "r²SCAN+rVV10", "program": "dft", "energy_above_hull_meV_per_atom": 0, "magnetic_order": "none"}, "run_times": {"this_property": ["r²SCAN+rVV10 single point with band energies, 4 runs (5 atoms, 100 k-points): from 3 s (bands at 1 k-point) to 13 s (bands at 288 k-points) on 4 vCPUs (AMD EPYC), summing to 28 s.", "r²SCAN+rVV10 single point with band energies, 2 runs (5 atoms, 100 k-points, bands at 320 k-points): 3 to 7 s each on 16 vCPUs (AMD EPYC).", "BoltzTraP2, band interpolation and Boltzmann transport (5 atoms, 3 bands, 575 irreducible k-points): 9 s on 4 vCPUs (Intel Xeon).", "Together these used 5.1 vCPU-minutes."]}}